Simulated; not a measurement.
{"material": "amorphous Hf₈₈Al₁₂ oxide", "family": "amorphous high-κ oxides", "design": {"base": "Hf", "second": "Al", "second_percent": 12, "third": null, "third_percent": 0, "fourth": null, "fourth_percent": 0, "nitrogen": 0}, "nominal_atomic_percent": {"Al": 4.08, "Hf": 29.93, "O": 65.99}, "method": "One cell of this glass, which learned potentials quenched from the melt and DFT then relaxed. One cell's values scatter about the glass's. Springs kept the hot anions from pairing. So fast a quench leaves more disorder than a real glass has, and the composition may really crystallise or unmix. VASP then calculated the cells in r²SCAN+rVV10 at one k-point, without spin. A cell counts as relaxed if no force is over 0.15 eV/Å. A learned potential proposes how the ions follow a strain or a field, and directions in which it slides are pinned. That can leave one cell's modulus a fifth too high. The moduli are Voigt's averages, an upper bound. Neighbours are counted within 1.32 times the cation's usual distance to its three nearest anions, and their means are over the cations. The mean bond length averages each kind of bond's median. The formation energy is from the elements' crystals and molecules, whose runs had their own cutoff and k-meshes, with no correction. The electrons' responses are plain r²SCAN's. The spectrum is of independent electrons on a finer mesh, with the empty bands raised by HSE06's shift. Tauc's line is fitted where α is 30,000 to 200,000 per cm, and no gap is given where it ends well below the cells' lowest transitions. The index is at 633 nm, from ε∞ in a finite field, with that spectrum's dispersion.", "check_against_measurements": {"summary": "Against measurements on dense films and bulk glasses of oxides and oxynitrides, this method's mean error, and its root-mean-square error in a change, were: density 1% low and 5% (45 cases); Young's modulus 18% low and 21% (29 cases); index 1% high and 3% (34 cases); dielectric constant κ 3% low and 37% (76 cases); Tauc gap 13% low and 23% (31 cases, and 1 with no value). Over amorphous materials of all sorts, they were 1% high and 2% for 50 bond lengths, and 1% high and 13% for 53 coordination numbers. No formation energy or thermal conductivity was compared.", "properties": {"density": {"bar": "met", "least_change_taken_as_resolved": "12%"}, "Young's modulus": {"bar": "missed, with an error in a change of 21% (23% among films), against a bar of 11% and 64% for predicting no change", "least_change_taken_as_resolved": "26%"}, "refractive index": {"bar": "missed, with an error in a change of 4.1% among films, against a bar of 3.5% and 19% for predicting no change", "least_change_taken_as_resolved": "7%"}, "dielectric constant κ": {"bar": "missed, with an error in a change of 37% (45% among films), against a bar of 15% and 90% for predicting no change", "least_change_taken_as_resolved": "57%"}, "Tauc gap": {"bar": "missed, with an error in a change of 23%, against a bar of 9% and 39% for predicting no change", "least_change_taken_as_resolved": "26%"}, "mean bond length": {"bar": "missed, with an error in a change of 2.7% among films, against a bar of 2% and 22% for predicting no change", "least_change_taken_as_resolved": "4%"}, "mean coordination number": {"bar": "missed, with an error in a change of 13% (15% among films), against a bar of 10% and 69% for predicting no change", "least_change_taken_as_resolved": "17%"}}}, "atoms_in_the_cell": {"Al": 4, "Hf": 30, "O": 66}, "density_g_per_cm3": 9.548, "youngs_modulus_gpa": 190.192, "mean_coordination": 6.647, "mean_bond_length_angstrom": 2.101, "formation_energy_ev_per_atom": -3.706, "static_dielectric_constant": 20.453, "refractive_index": 2.118, "tauc_gap_ev": 5.281, "bulk_modulus_gpa": 153.037, "shear_modulus_gpa": 73.554, "electronic_dielectric_constant": 4.361, "hse06_gap_between_levels_at_gamma_ev": 5.368, "failures": [], "structure_from_the_learned_potential": {"cubic_cell_side_angstrom": 10.453, "positions_angstrom": {"Al": [[9.622, 0.068, 0.4], [6.579, 6.727, 3.445], [8.99, 7.965, 1.979], [1.276, 0.287, 8.489]], "Hf": [[6.785, 1.857, 0.121], [1.899, 3.145, 8.229], [5.124, 3.837, 8.427], [3.569, 2.259, 5.506], [1.503, 8.14, 10.341], [10.317, 5.625, 10.052], [7.267, 6.393, 7.515], [5.185, 0.256, 2.738], [3.458, 5.331, 0.64], [2.472, 5.179, 5.63], [8.338, 10.002, 8.035], [6.863, 5.27, 0.586], [3.138, 2.011, 0.788], [8.963, 3.143, 8.501], [3.76, 7.752, 8.083], [6.543, 8.613, 0.205], [2.095, 9.129, 5.513], [9.162, 8.603, 4.982], [0.67, 5.941, 2.943], [4.734, 0.305, 8.114], [10.282, 3.077, 1.291], [1.3, 0.189, 2.736], [7.137, 1.615, 6.07], [3.695, 7.781, 2.973], [8.413, 0.812, 3.456], [0.389, 1.422, 5.718], [10.333, 6.359, 6.952], [5.391, 3.8, 3.187], [8.716, 4.191, 4.651], [5.648, 8.818, 5.478]], "O": [[9.657, 7.192, 3.507], [9.826, 1.036, 1.972], [2.761, 7.259, 1.261], [5.275, 1.985, 6.623], [2.34, 9.276, 8.921], [1.912, 8.691, 3.501], [10.048, 10.219, 9.113], [2.832, 6.599, 9.401], [8.618, 5.873, 5.957], [10.412, 7.086, 1.13], [7.017, 5.063, 3.808], [7.273, 7.833, 4.747], [7.117, 0.824, 1.951], [0.022, 10.215, 4.355], [7.785, 1.552, 8.057], [5.306, 8.783, 1.832], [3.849, 9.427, 6.709], [8.602, 3.187, 6.444], [5.17, 5.794, 1.978], [9.885, 4.303, 2.895], [0.277, 7.272, 8.932], [3.811, 3.674, 1.806], [2.993, 1.397, 7.509], [4.655, 1.933, 3.761], [0.737, 9.683, 0.986], [2.223, 0.803, 4.734], [1.7, 3.068, 5.827], [2.545, 6.087, 3.676], [1.865, 1.429, 9.752], [6.573, 3.464, 1.503], [5.129, 5.265, 9.869], [3.151, 0.219, 2.008], [8.949, 1.913, 10.418], [5.001, 1.265, 0.974], [5.043, 7.098, 4.279], [7.121, 3.667, 9.477], [1.508, 2.215, 2.006], [1.01, 10.204, 6.812], [0.486, 5.326, 5.052], [0.2, 1.986, 7.732], [6.57, 0.101, 4.498], [1.189, 4.997, 7.56], [9.709, 2.254, 4.302], [8.76, 0.2, 6.039], [4.917, 8.996, 9.29], [8.56, 9.061, 0.604], [6.368, 10.111, 7.037], [5.184, 1.949, 9.187], [8.556, 9.31, 3.119], [4.203, 9.449, 4.191], [7.016, 10.324, 9.656], [2.758, 7.116, 6.36], [7.083, 6.956, 9.586], [9.032, 5.311, 8.39], [3.152, 3.676, 9.776], [4.005, 4.137, 4.711], [1.282, 4.915, 1.117], [8.542, 8.149, 7.18], [6.309, 4.741, 7.16], [0.415, 7.933, 5.817], [3.543, 4.062, 7.19], [8.862, 4.815, 0.637], [7.237, 2.639, 4.265], [7.413, 7.042, 1.82], [5.561, 7.421, 7.104], [0.259, 3.629, 9.675]]}}, "structure_relaxed_by_dft": {"cubic_cell_side_angstrom": 10.427, "positions_angstrom": {"Al": [[9.609, 0.073, 0.397], [6.517, 6.706, 3.407], [8.969, 7.944, 1.961], [1.288, 0.304, 8.454]], "Hf": [[6.772, 1.838, 0.108], [1.893, 3.142, 8.224], [5.108, 3.828, 8.412], [3.553, 2.239, 5.494], [1.496, 8.13, 10.306], [10.316, 5.611, 9.998], [7.257, 6.38, 7.485], [5.175, 0.242, 2.736], [3.449, 5.315, 0.663], [2.471, 5.154, 5.603], [8.32, 9.979, 8.017], [6.856, 5.245, 0.583], [3.149, 2.002, 0.792], [8.939, 3.149, 8.471], [3.748, 7.715, 8.068], [6.528, 8.574, 0.209], [2.086, 9.113, 5.502], [9.128, 8.578, 4.955], [0.677, 5.939, 2.922], [4.717, 0.287, 8.117], [10.264, 3.076, 1.28], [1.291, 0.203, 2.739], [7.114, 1.62, 6.062], [3.677, 7.768, 2.973], [8.39, 0.814, 3.442], [0.365, 1.433, 5.716], [10.323, 6.357, 6.929], [5.402, 3.778, 3.203], [8.713, 4.204, 4.631], [5.633, 8.797, 5.47]], "O": [[9.625, 7.165, 3.484], [9.804, 1.048, 1.961], [2.742, 7.246, 1.266], [5.245, 1.968, 6.621], [2.351, 9.261, 8.894], [1.888, 8.668, 3.494], [10.037, 10.196, 9.09], [2.794, 6.574, 9.389], [8.608, 5.874, 5.925], [10.385, 7.065, 1.105], [7.012, 5.062, 3.788], [7.236, 7.813, 4.704], [7.102, 0.815, 1.934], [0.001, 10.204, 4.343], [7.742, 1.561, 8.049], [5.302, 8.739, 1.853], [3.841, 9.395, 6.706], [8.614, 3.176, 6.422], [5.174, 5.791, 2.004], [9.849, 4.307, 2.869], [0.272, 7.274, 8.881], [3.829, 3.657, 1.805], [2.958, 1.386, 7.502], [4.648, 1.911, 3.762], [0.735, 9.659, 0.997], [2.203, 0.798, 4.725], [1.694, 3.068, 5.818], [2.55, 6.061, 3.662], [1.86, 1.422, 9.747], [6.55, 3.443, 1.493], [5.11, 5.27, 9.853], [3.149, 0.21, 2.015], [8.931, 1.906, 10.378], [4.995, 1.22, 0.959], [5.005, 7.076, 4.296], [7.092, 3.662, 9.449], [1.519, 2.217, 2.01], [0.992, 10.177, 6.792], [0.491, 5.304, 5.019], [0.199, 1.972, 7.728], [6.565, 0.099, 4.493], [1.169, 4.973, 7.556], [9.684, 2.261, 4.279], [8.735, 0.214, 6.033], [4.905, 8.955, 9.29], [8.541, 9.04, 0.586], [6.352, 10.086, 7.027], [5.147, 1.945, 9.175], [8.537, 9.288, 3.091], [4.175, 9.431, 4.199], [6.991, 10.29, 9.623], [2.721, 7.09, 6.366], [7.074, 6.931, 9.549], [9.012, 5.306, 8.356], [3.148, 3.673, 9.762], [4.0, 4.112, 4.698], [1.287, 4.897, 1.115], [8.513, 8.135, 7.141], [6.304, 4.719, 7.139], [0.409, 7.919, 5.773], [3.533, 4.062, 7.174], [8.855, 4.784, 0.599], [7.215, 2.646, 4.257], [7.398, 7.017, 1.796], [5.543, 7.399, 7.096], [0.271, 3.61, 9.647]]}}, "run_times": ["melt and quench on the learned potential PET-MAD-S 1.6, 4 runs (100 atoms): 3,828 to 9,677 s each on 4 vCPUs (AMD EPYC, Intel Xeon).", "r²SCAN+rVV10 relaxation in VASP, 6 runs (100 atoms): 263 to 546 s each on 16 vCPUs (AMD EPYC, Intel Xeon).", "r²SCAN response to a field in VASP, 4 runs (100 atoms): 791 to 1,707 s each on 16 vCPUs (AMD EPYC, Intel Xeon).", "r²SCAN+rVV10 force constants in VASP, 4 runs (100 atoms): 533 to 1,133 s each on 16 vCPUs (AMD EPYC, Intel Xeon).", "r²SCAN+rVV10 elastic constants in VASP, 6 runs (100 atoms): 914 to 2,275 s each on 16 vCPUs (AMD EPYC, Intel Xeon).", "HSE06 levels in VASP, 4 runs (100 atoms): 156 to 182 s each on 16 vCPUs (Intel Xeon).", "r²SCAN optical spectrum in VASP, 4 runs (100 atoms): 500 to 559 s each on 16 vCPUs (AMD EPYC, Intel Xeon).", "melt and quench on the learned potential PET-MAD-S 1.6 (with VASP's single points, to correct its pressure), 2 runs (100 atoms): 6,383 to 8,681 s each on 4 vCPUs (AMD EPYC)."]}